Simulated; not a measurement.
{"material": "amorphous SiO₂/largely crystalline HfO₂ with an oxide layer of 75% Li and 25% Ga", "family": "dipole layers between amorphous silica and largely crystalline hafnia", "design": {"dopant": "Li", "codopant": "Ga", "share": 25}, "added_cations_1e14_per_cm2": {"Ga": 1.81, "Li": 5.44}, "method": "Learned potentials made this structure. NEP89 quenched the two films, and PET-MAD relaxed them, and then, with every mass set to 25 u, melted the middle of the stack at 5000 K, held it at 3200 K for 4.5 ps, cooled it to 1400 K in 9 ps and then to 100 K, and relaxed it. r²SCAN at 500 eV (PAW, Γ point, dipole correction) then relaxed it for up to 12 steps, towards 0.12 eV/Å. Atoms tagged 0 stayed where the potentials put them, and those tagged 2 moved as one body. The undoped stacks' and crystalline oxides' values were calculated beforehand in the DFT code, with the same PAW files. A threshold shift is the vacuum step of a blank, which is the same stack with a layer of HfO₂, less this stack's.", "check_against_measurements": "This method missed its check: for six elements, differences between mean shifts were 0.32 V off, where 0.25 was allowed and predicting no change gives 0.44. That supports a large change's direction, and not its size. The other quantities are unchecked. No measured shift was compared for Ga. No measured shift was compared for Li.", "limits": "There is no silicon channel, gate metal or fixed charge, and the layer was put at the interface by hand. The potentials have no explicit long-range electrostatics. PET-MAD's energies favour large dipoles more than r²SCAN's do, so it probably exaggerates differences between layers. The slab's free faces can set its gap. The melt's height is fixed by an assumed volume for each oxide, which the added thickness mostly repeats.", "note": "This is one small glass. Its step scatters from glass to glass by 0.6 to 1.2 V, depending on the layer, so only the mean of many is a prediction. A state's shares are as the DFT code divides it among the atoms, and another division would give other shares.", "zero_of_the_shifts": "The blank only adds HfO₂ to HfO₂, which should shift nothing, yet its vacuum step lies 0.26 ± 0.05 V from that of the stack with no layer, for an unknown cause. So the zero of these shifts is unsure by about that much, and those from the blank were mostly more negative than the measured ones.", "threshold_shift_of_all_cells_V": {"mean": -0.715, "standard_error": 0.075, "cells": 126, "mean_from_the_stack_with_no_layer": -0.449}, "r2SCAN": {"vacuum_step_hafnia_less_silica_eV": -0.877, "slab_gap_eV": 4.474, "highest_filled_state_shares": {"Si": 0.01, "O": 0.94, "Hf": 0.03, "Ga": 0.01, "Li": 0.01}, "lowest_empty_state_shares": {"Si": 0.02, "O": 0.46, "Hf": 0.47, "Ga": 0.02, "Li": 0.02}, "threshold_shift_V": -1.205, "largest_force_left_eV_per_angstrom": 0.084, "dopants": {"Ga": {"effective_coordination_number": 3.94, "oxygen_bond_angstrom": 1.832, "share_of_its_oxygens_on_Si": 0.75, "share_of_its_oxygens_on_Hf": 0.25}, "Li": {"effective_coordination_number": 3.09, "oxygen_bond_angstrom": 1.99, "share_of_its_oxygens_on_Si": 0.53, "share_of_its_oxygens_on_Hf": 0.65}}, "Si_O_Si_bridges": 42, "oxygens_on_one_Si": 12, "O_O_bonds": 0}, "structure_from_the_learned_potentials": {"cell_angstrom": [10.5, 10.5, 27.0], "elements": "Si Si Si O O Si O Si O O O O O Si O Si O Si O O O Si O O Si O O O O O Si Si Si O Si Si O Si O O O O Si O Si O O O O O Si Si O O O Si Si O O O Si O O Si O O O O O O O O Hf O O O Hf O O O O O O O O O O O Hf Hf O O O O Hf O Hf Hf Hf Hf Hf O O O O Hf O Hf O Hf Hf O O O O Hf O O Hf O Hf Hf Hf O O Hf Hf O Hf Hf O O O O Hf O O O O O O O O O O O Ga Li Li Li Li O Ga O O O Li Li", "tags": "10000010011110101010001000001111110011000001101000111111111011110110100012221221221222211111122111212121121212221121112221122111221221211122122111111111111111", "positions_angstrom": [[4.682, 6.806, 11.714], [4.351, 6.326, 8.716], [2.448, 8.462, 7.867], [2.838, 4.144, 6.027], [7.627, 9.33, 5.169], [5.653, 1.527, 7.616], [5.04, 0.8, 8.953], [7.677, 0.293, 5.863], [6.146, 0.677, 6.297], [2.143, 2.472, 12.51], [7.931, 7.554, 13.041], [4.068, 6.235, 10.297], [3.298, 7.538, 12.234], [7.079, 5.138, 5.969], [7.634, 9.616, 11.138], [1.261, 4.443, 6.277], [1.734, 3.944, 10.4], [0.442, 7.311, 6.218], [3.425, 9.683, 10.734], [1.574, 8.473, 6.483], [0.241, 3.421, 5.475], [9.214, 2.897, 5.792], [8.856, 4.947, 11.908], [8.537, 1.519, 5.133], [8.112, 7.9, 5.799], [5.745, 7.101, 8.557], [7.882, 7.853, 7.42], [10.353, 6.924, 7.668], [9.552, 4.094, 9.632], [9.79, 0.233, 11.908], [0.093, 7.562, 9.194], [9.052, 10.108, 10.567], [8.334, 4.907, 10.365], [0.518, 6.176, 10.028], [7.291, 6.694, 8.409], [4.309, 4.074, 6.705], [5.753, 7.992, 11.612], [7.054, 8.677, 12.354], [3.362, 9.729, 8.215], [4.557, 2.524, 7.018], [8.149, 4.062, 5.408], [8.451, 0.153, 7.281], [8.473, 1.536, 8.15], [9.694, 8.736, 9.911], [3.614, 0.218, 9.496], [7.405, 5.312, 7.561], [1.476, 8.38, 9.139], [3.285, 7.091, 7.781], [7.002, 2.208, 8.219], [9.685, 7.836, 5.365], [3.058, 9.21, 12.243], [8.575, 3.849, 13.088], [8.211, 6.438, 9.726], [8.78, 4.747, 14.385], [9.856, 2.715, 13.061], [9.784, 1.041, 13.299], [0.993, 9.483, 14.372], [8.977, 0.914, 9.586], [0.59, 0.614, 14.193], [4.376, 4.826, 8.14], [2.746, 2.737, 11.026], [6.871, 4.293, 10.298], [4.285, 3.156, 11.17], [0.584, 4.598, 9.439], [0.984, 4.418, 7.896], [2.675, 1.492, 9.939], [1.552, 9.121, 12.868], [9.368, 2.627, 7.39], [6.564, 9.787, 13.474], [7.318, 6.586, 5.235], [1.026, 5.926, 5.639], [5.529, 4.662, 5.78], [1.214, 9.945, 17.681], [3.761, 6.418, 20.045], [6.248, 1.172, 21.804], [3.761, 9.918, 20.047], [6.456, 2.911, 17.696], [6.29, 6.419, 19.847], [1.043, 6.414, 19.868], [7.638, 4.76, 17.959], [6.247, 4.67, 21.801], [3.448, 1.165, 21.865], [5.115, 8.147, 18.18], [8.688, 8.166, 21.867], [1.002, 4.665, 21.824], [6.248, 8.175, 21.797], [9.017, 2.912, 20.053], [5.171, 1.211, 18.253], [6.226, 9.976, 17.768], [3.827, 7.978, 16.491], [5.154, 4.623, 18.264], [10.4, 4.596, 18.15], [5.121, 3.033, 16.247], [6.29, 9.926, 19.843], [2.3, 6.416, 21.448], [7.584, 8.454, 17.47], [1.298, 6.348, 17.76], [9.056, 4.709, 16.48], [10.135, 1.163, 20.347], [9.169, 1.353, 16.36], [7.541, 9.917, 21.432], [2.46, 4.567, 18.041], [1.044, 9.917, 19.867], [2.51, 3.376, 15.712], [0.004, 2.993, 15.952], [2.299, 2.914, 21.447], [5.184, 6.292, 16.352], [10.132, 4.663, 20.35], [7.942, 6.462, 16.096], [7.54, 6.416, 21.434], [2.299, 9.916, 21.448], [9.017, 9.914, 20.051], [10.346, 8.023, 18.167], [1.551, 5.178, 13.44], [6.292, 2.915, 19.845], [1.298, 2.892, 17.644], [2.351, 8.222, 17.934], [7.579, 0.91, 17.482], [7.54, 2.913, 21.434], [3.448, 8.166, 21.864], [4.879, 4.668, 20.328], [3.933, 4.63, 16.625], [6.598, 6.505, 17.719], [1.045, 2.91, 19.865], [3.763, 2.917, 20.049], [9.331, 8.017, 16.384], [1.35, 3.416, 14.074], [1.996, 9.356, 15.663], [4.878, 8.17, 20.326], [4.88, 1.168, 20.327], [2.302, 1.116, 17.501], [1.004, 8.167, 21.825], [8.686, 4.663, 21.865], [10.468, 6.304, 16.245], [10.133, 8.166, 20.35], [7.947, 2.991, 16.274], [10.339, 1.381, 18.157], [2.67, 6.311, 16.171], [1.004, 1.167, 21.825], [8.69, 1.162, 21.866], [10.0, 9.984, 16.545], [9.018, 6.415, 20.055], [3.447, 4.667, 21.863], [4.247, 7.88, 14.562], [7.124, 3.126, 12.851], [10.235, 8.456, 14.53], [5.784, 3.968, 11.728], [2.714, 6.619, 14.114], [9.647, 6.995, 13.351], [4.024, 1.338, 16.679], [6.916, 1.213, 13.535], [5.233, 5.548, 12.567], [4.991, 9.509, 14.322], [4.962, 9.923, 16.148], [3.835, 10.267, 13.171], [8.583, 0.924, 14.367], [7.232, 6.264, 14.24], [1.875, 5.764, 11.635]]}, "structure_after_r2SCAN": {"cell_angstrom": [10.5, 10.5, 27.0], "elements": "Si Si Si O O Si O Si O O O O O Si O Si O Si O O O Si O O Si O O O O O Si Si Si O Si Si O Si O O O O Si O Si O O O O O Si Si O O O Si Si O O O Si O O Si O O O O O O O O Hf O O O Hf O O O O O O O O O O O Hf Hf O O O O Hf O Hf Hf Hf Hf Hf O O O O Hf O Hf O Hf Hf O O O O Hf O O Hf O Hf Hf Hf O O Hf Hf O Hf Hf O O O O Hf O O O O O O O O O O O Ga Li Li Li Li O Ga O O O Li Li", "tags": "10000010011110101010001000001111110011000001101000111111111011110110100012221221221222211111122111212121121212221121112221122111221221211122122111111111111111", "positions_angstrom": [[4.583, 6.834, 11.689], [4.351, 6.326, 8.716], [2.448, 8.462, 7.867], [2.838, 4.144, 6.027], [7.627, 9.33, 5.169], [5.653, 1.527, 7.616], [5.041, 0.802, 8.95], [7.677, 0.293, 5.863], [6.146, 0.677, 6.297], [2.057, 2.415, 12.442], [7.783, 7.586, 12.955], [4.013, 6.219, 10.278], [3.173, 7.548, 12.161], [7.079, 5.138, 5.969], [7.552, 9.576, 10.982], [1.261, 4.443, 6.277], [1.681, 3.94, 10.38], [0.442, 7.311, 6.218], [3.386, 9.706, 10.702], [1.574, 8.473, 6.483], [0.241, 3.421, 5.475], [9.214, 2.897, 5.792], [8.806, 4.963, 11.857], [8.537, 1.519, 5.133], [8.112, 7.9, 5.799], [5.745, 7.101, 8.557], [7.882, 7.853, 7.42], [10.353, 6.924, 7.668], [9.504, 4.098, 9.59], [9.672, 0.197, 11.884], [0.09, 7.559, 9.188], [8.999, 10.087, 10.517], [8.288, 4.91, 10.323], [0.487, 6.169, 10.016], [7.291, 6.694, 8.409], [4.309, 4.074, 6.705], [5.624, 8.034, 11.524], [6.938, 8.714, 12.239], [3.362, 9.729, 8.215], [4.557, 2.524, 7.018], [8.149, 4.062, 5.408], [8.451, 0.153, 7.281], [8.473, 1.536, 8.15], [9.687, 8.734, 9.883], [3.603, 0.235, 9.476], [7.405, 5.312, 7.561], [1.476, 8.365, 9.137], [3.285, 7.091, 7.781], [7.002, 2.208, 8.219], [9.685, 7.836, 5.365], [2.944, 9.226, 12.186], [8.499, 3.866, 13.024], [8.206, 6.451, 9.719], [8.697, 4.78, 14.304], [9.759, 2.721, 12.975], [9.67, 1.055, 13.235], [0.873, 9.494, 14.253], [8.984, 0.921, 9.573], [0.482, 0.631, 14.115], [4.376, 4.826, 8.14], [2.691, 2.732, 10.987], [6.808, 4.33, 10.246], [4.219, 3.176, 11.155], [0.541, 4.597, 9.424], [0.984, 4.418, 7.896], [2.654, 1.512, 9.87], [1.416, 9.144, 12.741], [9.368, 2.627, 7.39], [6.448, 9.873, 13.303], [7.318, 6.586, 5.235], [1.026, 5.926, 5.639], [5.529, 4.662, 5.78], [1.139, 9.966, 17.558], [3.682, 6.459, 19.91], [6.169, 1.213, 21.669], [3.682, 9.959, 19.912], [6.374, 2.943, 17.565], [6.211, 6.46, 19.712], [0.964, 6.455, 19.733], [7.55, 4.808, 17.845], [6.168, 4.71, 21.666], [3.37, 1.205, 21.73], [5.032, 8.185, 18.044], [8.609, 8.207, 21.732], [0.924, 4.706, 21.689], [6.169, 8.216, 21.662], [8.938, 2.952, 19.918], [5.08, 1.258, 18.112], [6.136, 10.019, 17.642], [3.756, 8.006, 16.353], [5.068, 4.656, 18.126], [10.329, 4.634, 18.024], [5.072, 3.082, 16.089], [6.211, 9.966, 19.708], [2.221, 6.456, 21.313], [7.493, 8.505, 17.334], [1.223, 6.384, 17.628], [8.975, 4.755, 16.384], [10.056, 1.204, 20.212], [9.098, 1.386, 16.271], [7.462, 9.957, 21.297], [2.386, 4.602, 17.908], [0.966, 9.957, 19.732], [2.458, 3.366, 15.604], [-0.062, 3.026, 15.83], [2.22, 2.955, 21.312], [5.114, 6.32, 16.208], [10.053, 4.704, 20.215], [7.86, 6.502, 15.986], [7.462, 6.457, 21.299], [2.22, 9.956, 21.313], [8.938, 9.955, 19.916], [10.275, 8.068, 18.041], [1.498, 5.149, 13.353], [6.213, 2.955, 19.71], [1.233, 2.921, 17.528], [2.289, 8.255, 17.803], [7.494, 0.937, 17.356], [7.461, 2.953, 21.299], [3.369, 8.206, 21.729], [4.8, 4.709, 20.193], [3.862, 4.659, 16.493], [6.511, 6.547, 17.587], [0.966, 2.95, 19.73], [3.684, 2.958, 19.914], [9.242, 8.059, 16.272], [1.278, 3.396, 13.997], [1.886, 9.342, 15.527], [4.799, 8.21, 20.191], [4.801, 1.209, 20.192], [2.22, 1.138, 17.376], [0.925, 8.208, 21.69], [8.608, 4.703, 21.73], [10.389, 6.356, 16.125], [10.054, 8.207, 20.215], [7.891, 3.028, 16.189], [10.26, 1.428, 18.033], [2.593, 6.343, 16.035], [0.925, 1.208, 21.69], [8.611, 1.203, 21.731], [9.925, 10.015, 16.431], [8.939, 6.456, 19.92], [3.368, 4.708, 21.728], [4.208, 7.9, 14.423], [7.042, 3.162, 12.781], [10.1, 8.486, 14.398], [5.713, 4.018, 11.675], [2.612, 6.625, 14.032], [9.491, 7.002, 13.249], [3.943, 1.379, 16.526], [6.802, 1.289, 13.455], [5.168, 5.588, 12.538], [4.908, 9.556, 14.202], [4.869, 9.964, 16.021], [3.674, 10.297, 13.134], [8.467, 0.955, 14.293], [7.075, 6.301, 14.166], [1.81, 5.771, 11.572]]}, "run_times": ["melt and quench of 2 cells with the learned potential PET-MAD, 64 runs (158 atoms): 2,067 to 6,569 s each on 4 vCPUs (AMD EPYC, Intel Xeon).", "r²SCAN relaxation, 126 runs (158 atoms): 96 to 869 s each on 16 vCPUs (AMD EPYC, Intel Xeon).", "HSE06 single point, 4 runs (158 atoms): 362 to 880 s each on 16 vCPUs (AMD EPYC, Intel Xeon)."]}